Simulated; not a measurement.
{"formula": "Sr3Al2O5Cl2", "space_group": "P2_12_12_1", "property": "Bader charges", "method": {"name": "r²SCAN, with Bader's analysis of the density", "program": "our DFT code", "known_error": "In our tests on over 100 crystals, our DFT code's and VASP's mean charges of an element differed by 0.01 e in the median, and by about 0.3 e at most, in perchlorates, where our DFT code's match a calculation with all the electrons."}, "notes": ["Sites are numbered by element in the order of the structure's list, and are given only where an element's atoms differ by 0.05 e or more.", "A Bader charge is not an oxidation state: in a salt it's usually smaller, and in an alloy it also counts how the atoms share the space.", "Our own script averages the atoms' charges, and gives any maximum of the density on a bond between two like atoms of a non-metal or metalloid to those atoms.", "The remaining notes are on the crystal's structure and ground state.", "The gap in r²SCAN is typically 20 to 30% too narrow, by our tests."], "values": {"mean_charges_e": {"Sr": 1.63, "Al": 2.56, "O": -1.67, "Cl": -0.84}, "charges_of_unlike_sites_e": {"O1": -1.62, "O2": -1.62, "O3": -1.7, "O4": -1.7, "O5": -1.7}, "mean_basin_volumes_Å3": {"Sr": 17.8, "Al": 3.5, "O": 17.4, "Cl": 30.7}}, "structure": {"cell": {"a": 9.423, "b": 9.415, "c": 9.426}, "sites": [["Sr", "4a", -0.0027, 0.2377, 0.4111], ["Sr", "4a", 0.0889, 0.9815, 0.7481], ["Sr", "4a", 0.2369, 0.5888, 0.4888], ["Al", "4a", 0.0984, 0.0929, 0.1004], ["Al", "4a", 0.0956, 0.8988, 0.4064], ["O", "4a", 0.0016, 0.9797, 0.9925], ["O", "4a", 0.0196, 0.4972, 0.9894], ["O", "4a", 0.0161, 0.7361, 0.3569], ["O", "4a", 0.1429, 1.0073, 0.2614], ["O", "4a", 0.2445, 0.8563, 0.5126], ["Cl", "4a", 0.1831, 0.2883, 0.6882], ["Cl", "4a", 0.2047, 0.6764, 0.8008]], "relaxed_in": "r²SCAN", "starting_structure": "a measured one from the Crystallography Open Database"}, "ground_state": {"method": "r²SCAN", "program": "our DFT code", "energy_above_hull_meV_per_atom": 0, "magnetic_order": "none"}, "run_times": {"this_property": ["Our DFT code, r²SCAN single point with Bader charges (48 atoms, 54 k-points): 61 s on 16 vCPUs (AMD EPYC)."]}}